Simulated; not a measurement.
{"material": "amorphous SiO₂/largely crystalline HfO₂ with an oxide layer of 50% Mo and 50% Yb", "family": "dipole layers between amorphous silica and largely crystalline hafnia", "design": {"dopant": "Yb", "codopant": "Mo", "share": 50}, "added_cations_1e14_per_cm2": {"Mo": 3.63, "Yb": 3.63}, "method": "Learned potentials made this structure. NEP89 quenched the two films, and PET-MAD relaxed them, and then, with every mass set to 25 u, melted the middle of the stack at 5000 K, held it at 3200 K for 4.5 ps, cooled it to 1400 K in 9 ps and then to 100 K, and relaxed it. r²SCAN in VASP at 420 eV (PAW, Γ point, dipole correction) then relaxed it for up to 12 steps, towards 0.12 eV/Å. Atoms tagged 0 stayed where the potentials put them, and those tagged 2 moved as one body. A threshold shift is the vacuum step of a blank, which is the same stack with a layer of HfO₂, less this stack's. The learned potential is poor for open 4f shells, so it melted Lu in place of Yb, and only the DFT relaxation tells the two apart. There Yb is trivalent, with its 4f electrons held in the core, so their levels are left out of the gap. Our DFT code has no PAW file of Eu, Gd or Yb with 4f in the core, so VASP calculated these cells. The undoped ones are our DFT code's.", "check_against_measurements": "This method missed its check: for six elements, differences between mean shifts were 0.32 V off, where 0.25 was allowed and predicting no change gives 0.44. That supports a large change's direction, and not its size. The other quantities are unchecked. No measured shift was compared for Mo. No measured shift was compared for Yb.", "limits": "There is no silicon channel, gate metal or fixed charge, and the layer was put at the interface by hand. The potentials have no explicit long-range electrostatics. PET-MAD's energies favour large dipoles more than r²SCAN's do, so it probably exaggerates differences between layers. The slab's free faces can set its gap. The melt's height is fixed by an assumed volume for each oxide, which the added thickness mostly repeats.", "note": "This is one small glass. Its step scatters from glass to glass by 0.6 to 1.2 V, depending on the layer, so only the mean of many is a prediction. A state's shares are of its weight inside VASP's PAW spheres, and another division would give other shares.", "zero_of_the_shifts": "The blank only adds HfO₂ to HfO₂, which should shift nothing, yet its vacuum step lies 0.26 ± 0.05 V from that of the stack with no layer, for an unknown cause. So the zero of these shifts is unsure by about that much, and those from the blank were mostly more negative than the measured ones. This layer's mean shift is negative from the blank and positive from the stack with no layer, so the calculation doesn't show which way it moves a threshold.", "threshold_shift_of_all_cells_V": {"mean": -0.118, "standard_error": 0.078, "cells": 128, "mean_from_the_stack_with_no_layer": 0.147}, "r2SCAN": {"vacuum_step_hafnia_less_silica_eV": -0.254, "slab_gap_eV": 2.796, "highest_filled_state_shares": {"O": 0.92, "Si": 0.0, "Hf": 0.07, "Yb": 0.01, "Mo": 0.0}, "lowest_empty_state_shares": {"O": 0.26, "Si": 0.0, "Hf": 0.04, "Yb": 0.0, "Mo": 0.69}, "threshold_shift_V": -0.48, "largest_force_left_eV_per_angstrom": 0.082, "dopants": {"Mo": {"effective_coordination_number": 3.79, "oxygen_bond_angstrom": 1.779, "share_of_its_oxygens_on_Si": 0.18, "share_of_its_oxygens_on_Hf": 0.35}, "Yb": {"effective_coordination_number": 5.23, "oxygen_bond_angstrom": 2.221, "share_of_its_oxygens_on_Si": 0.38, "share_of_its_oxygens_on_Hf": 0.38}}, "Si_O_Si_bridges": 44, "oxygens_on_one_Si": 8, "O_O_bonds": 0}, "structure_from_the_learned_potentials": {"cell_angstrom": [10.5, 10.5, 30.0], "elements": "O O Si O O O O O O O Si O O O Si Si O O Si Si O O Si Si O O Si O Si Si O Si Si Si Si Si O Si Si O Si O Si O O O O O Si O O O O O O Si O O O O O O O Si O O Si O O O O O O Hf Hf Hf O O O Hf O O O O O Hf O O O Hf Hf Hf O O O Hf O O O O O Hf O O O O O O O Hf O O O O Hf O Hf O O Hf Hf O O O Hf O O O O O Hf O Hf Hf Hf Hf O Hf O O O Hf O Hf O O O O O Yb O Mo O O O Mo O O O O O O O O Yb Yb O Mo Yb Mo", "tags": "10100010110100101111011010000011100011111111101011110000100000100001011122112221211122111112122221211212212122121111121221112222222111121112222111111111111111111111111111", "positions_angstrom": [[8.322, 8.599, 10.088], [10.096, 2.97, 6.152], [0.876, 9.889, 11.492], [10.276, 7.886, 8.275], [8.275, 9.634, 7.631], [0.673, 5.413, 7.393], [8.216, 4.814, 10.489], [6.567, 9.819, 5.486], [9.195, 2.5, 11.074], [9.236, 0.871, 14.24], [7.968, 6.648, 6.5], [4.031, 10.445, 17.012], [10.433, 0.871, 7.696], [6.603, 4.826, 8.493], [5.634, 8.861, 12.714], [10.237, 1.318, 6.141], [2.59, 3.46, 16.61], [7.817, 0.361, 11.213], [7.682, 1.954, 11.358], [1.776, 5.124, 10.533], [8.426, 7.992, 5.645], [3.609, 2.725, 11.16], [2.31, 2.989, 15.07], [3.906, 7.888, 8.051], [1.281, 6.495, 9.867], [9.047, 0.356, 5.517], [1.273, 0.52, 8.527], [5.052, 3.951, 6.671], [8.095, 9.594, 6.019], [8.754, 8.41, 8.583], [5.437, 4.779, 10.872], [3.81, 8.8, 11.129], [3.078, 2.784, 9.615], [2.573, 0.771, 5.987], [4.541, 2.48, 7.122], [5.128, 10.182, 6.152], [2.281, 9.036, 11.61], [0.336, 0.854, 14.128], [8.365, 9.372, 11.484], [7.228, 8.718, 12.464], [6.731, 4.298, 10.001], [2.942, 5.206, 11.702], [4.226, 4.148, 11.762], [2.567, 4.295, 9.366], [3.468, 1.876, 14.752], [2.347, 10.496, 7.423], [7.935, 4.89, 17.092], [4.578, 6.407, 7.902], [9.519, 3.846, 10.21], [1.005, 0.566, 12.639], [4.671, 7.713, 12.034], [6.799, 2.666, 10.17], [7.896, 7.128, 8.07], [5.435, 1.147, 6.834], [3.135, 2.264, 6.326], [9.962, 4.317, 7.114], [5.232, 9.464, 14.14], [4.354, 2.448, 8.728], [2.32, 7.533, 7.812], [6.473, 6.124, 6.143], [8.878, 5.3, 6.39], [1.109, 0.936, 5.306], [3.99, 8.528, 9.557], [0.96, 6.769, 8.287], [9.624, 3.639, 8.561], [4.681, 8.892, 7.037], [5.628, 5.337, 7.294], [1.858, 1.828, 9.27], [3.78, 10.468, 5.228], [9.931, 9.248, 11.921], [0.809, 10.186, 15.208], [0.824, 10.172, 9.866], [5.786, 5.74, 22.762], [7.041, 2.238, 24.343], [8.649, 3.96, 18.788], [5.564, 2.288, 20.56], [8.509, 5.742, 22.948], [5.787, 2.239, 22.761], [5.749, 0.49, 24.718], [8.054, 1.491, 15.785], [5.747, 7.495, 24.717], [6.156, 1.353, 15.251], [9.801, 0.475, 21.087], [2.403, 8.854, 19.693], [0.494, 3.991, 24.71], [9.625, 7.491, 23.236], [2.403, 4.315, 14.113], [2.22, 6.124, 19.551], [7.544, 9.306, 19.168], [3.819, 7.276, 19.308], [3.463, 0.081, 19.06], [7.043, 9.237, 24.343], [4.557, 0.383, 21.033], [3.261, 2.241, 22.957], [5.789, 9.236, 22.76], [9.624, 3.991, 23.235], [0.495, 0.49, 24.71], [8.77, 7.515, 17.56], [8.511, 9.24, 22.949], [7.042, 0.826, 20.444], [10.098, 9.497, 19.028], [4.373, 7.493, 23.248], [1.874, 0.731, 20.391], [8.19, 7.489, 24.766], [2.936, 3.991, 24.77], [4.465, 1.927, 18.871], [5.748, 3.993, 24.718], [7.729, 2.051, 17.734], [8.188, 3.991, 24.762], [1.786, 9.24, 24.343], [3.373, 7.028, 17.316], [0.494, 7.49, 24.71], [4.822, 10.053, 11.708], [9.868, 2.25, 19.076], [6.309, 5.565, 20.665], [0.824, 6.6, 12.938], [0.603, 2.278, 20.682], [0.537, 5.735, 22.754], [7.023, 3.61, 19.995], [1.787, 5.738, 24.342], [7.042, 5.741, 24.343], [10.24, 7.524, 20.934], [4.628, 7.574, 21.182], [8.18, 5.758, 19.676], [9.624, 0.492, 23.237], [3.259, 9.243, 22.957], [2.935, 0.491, 24.772], [3.259, 5.742, 22.956], [0.534, 2.239, 22.755], [8.19, 0.489, 24.765], [4.375, 0.492, 23.248], [6.731, 5.44, 13.738], [8.682, 7.7, 19.59], [0.804, 9.471, 20.664], [6.067, 9.305, 20.648], [4.375, 3.993, 23.246], [1.616, 0.337, 17.807], [8.574, 0.596, 19.125], [7.202, 7.588, 20.978], [0.536, 9.236, 22.755], [8.507, 2.24, 22.949], [1.788, 2.24, 24.342], [2.933, 7.491, 24.77], [0.696, 5.383, 20.593], [5.525, 3.95, 15.722], [3.089, 7.347, 14.523], [5.329, 5.995, 19.095], [4.813, 3.574, 13.149], [8.098, 3.316, 14.91], [4.958, 1.164, 13.418], [8.664, 6.73, 14.954], [6.482, 3.86, 14.258], [9.154, 0.077, 16.948], [6.2, 7.372, 16.227], [0.906, 5.961, 15.68], [1.848, 6.119, 14.2], [0.41, 4.331, 10.888], [9.752, 3.948, 21.111], [0.892, 2.27, 14.722], [1.83, 3.777, 20.649], [4.809, 4.052, 21.188], [6.882, 2.23, 12.76], [0.012, 4.997, 18.675], [4.881, 9.091, 19.025], [4.577, 2.021, 16.71], [4.348, 8.458, 16.066], [0.874, 8.21, 17.095], [0.42, 9.836, 17.019], [1.868, 5.403, 17.527], [7.806, 6.582, 16.396]]}, "structure_after_r2SCAN": {"cell_angstrom": [10.5, 10.5, 30.0], "elements": "O O Si O O O O O O O Si O O O Si Si O O Si Si O O Si Si O O Si O Si Si O Si Si Si Si Si O Si Si O Si O Si O O O O O Si O O O O O O Si O O O O O O O Si O O Si O O O O O O Hf Hf Hf O O O Hf O O O O O Hf O O O Hf Hf Hf O O O Hf O O O O O Hf O O O O O O O Hf O O O O Hf O Hf O O Hf Hf O O O Hf O O O O O Hf O Hf Hf Hf Hf O Hf O O O Hf O Hf O O O O O Yb O Mo O O O Mo O O O O O O O O Yb Yb O Mo Yb Mo", "tags": "10100010110100101111011010000011100011111111101011110000100000100001011122112221211122111112122221211212212122121111121221112222222111121112222111111111111111111111111111", "positions_angstrom": [[8.348, 8.579, 10.089], [10.096, 2.97, 6.152], [0.946, 9.855, 11.448], [10.276, 7.886, 8.275], [8.275, 9.634, 7.631], [0.673, 5.413, 7.393], [8.249, 4.802, 10.494], [6.567, 9.819, 5.486], [9.258, 2.483, 11.04], [9.261, 0.799, 14.056], [7.968, 6.648, 6.5], [4.156, 10.489, 16.83], [10.433, 0.871, 7.696], [6.603, 4.826, 8.493], [5.723, 8.871, 12.659], [10.237, 1.318, 6.141], [2.645, 3.492, 16.425], [7.907, 0.338, 11.169], [7.747, 1.926, 11.286], [1.802, 5.15, 10.55], [8.426, 7.992, 5.645], [3.631, 2.731, 11.167], [2.308, 2.943, 14.924], [3.906, 7.888, 8.051], [1.295, 6.502, 9.858], [9.047, 0.356, 5.517], [1.273, 0.52, 8.527], [5.052, 3.951, 6.671], [8.095, 9.594, 6.019], [8.754, 8.41, 8.583], [5.483, 4.733, 10.85], [3.888, 8.809, 11.099], [3.082, 2.787, 9.627], [2.573, 0.771, 5.987], [4.541, 2.48, 7.122], [5.128, 10.182, 6.152], [2.368, 9.042, 11.58], [0.364, 0.786, 14.01], [8.448, 9.356, 11.482], [7.315, 8.725, 12.47], [6.778, 4.272, 9.982], [3.018, 5.248, 11.677], [4.276, 4.148, 11.762], [2.579, 4.299, 9.382], [3.482, 1.846, 14.614], [2.347, 10.496, 7.423], [8.177, 4.938, 16.824], [4.578, 6.407, 7.902], [9.56, 3.848, 10.214], [1.063, 0.584, 12.523], [4.78, 7.718, 11.967], [6.887, 2.634, 10.071], [7.896, 7.128, 8.07], [5.435, 1.147, 6.834], [3.135, 2.264, 6.326], [9.962, 4.317, 7.114], [5.288, 9.507, 14.057], [4.354, 2.448, 8.728], [2.32, 7.533, 7.812], [6.473, 6.124, 6.143], [8.878, 5.3, 6.39], [1.109, 0.936, 5.306], [4.029, 8.538, 9.53], [0.96, 6.769, 8.287], [9.624, 3.639, 8.561], [4.681, 8.892, 7.037], [5.628, 5.337, 7.294], [1.868, 1.82, 9.279], [3.78, 10.468, 5.228], [10.013, 9.202, 11.89], [0.847, 10.055, 15.002], [0.867, 10.119, 9.824], [5.954, 5.745, 22.486], [7.209, 2.243, 24.068], [8.8, 3.972, 18.545], [5.735, 2.299, 20.318], [8.677, 5.747, 22.673], [5.955, 2.243, 22.486], [5.917, 0.494, 24.442], [8.125, 1.436, 15.631], [5.915, 7.5, 24.442], [6.209, 1.409, 15.098], [9.96, 0.485, 20.818], [2.568, 8.856, 19.487], [0.662, 3.995, 24.434], [9.793, 7.495, 22.961], [2.351, 4.203, 13.889], [2.353, 6.162, 19.332], [7.705, 9.319, 18.934], [3.973, 7.271, 19.092], [3.61, 0.075, 18.856], [7.211, 9.242, 24.068], [4.718, 0.373, 20.773], [3.429, 2.246, 22.682], [5.958, 9.24, 22.484], [9.792, 3.995, 22.96], [0.663, 0.494, 24.435], [8.938, 7.572, 17.294], [8.679, 9.244, 22.674], [7.189, 0.827, 20.19], [10.24, 9.47, 18.799], [4.541, 7.498, 22.972], [2.004, 0.731, 20.116], [8.359, 7.493, 24.491], [3.104, 3.995, 24.494], [4.578, 1.935, 18.677], [5.916, 3.997, 24.443], [7.87, 2.08, 17.531], [8.356, 3.995, 24.486], [1.954, 9.244, 24.068], [3.528, 7.037, 17.111], [0.662, 7.495, 24.435], [4.915, 10.059, 11.632], [10.021, 2.265, 18.826], [6.46, 5.567, 20.403], [0.97, 6.644, 12.697], [0.761, 2.293, 20.42], [0.705, 5.739, 22.478], [7.184, 3.614, 19.753], [1.955, 5.743, 24.066], [7.211, 5.745, 24.067], [10.381, 7.527, 20.678], [4.795, 7.568, 20.926], [8.306, 5.768, 19.395], [9.792, 0.496, 22.962], [3.427, 9.248, 22.682], [3.103, 0.496, 24.497], [3.428, 5.747, 22.68], [0.702, 2.243, 22.48], [8.358, 0.494, 24.489], [4.543, 0.496, 22.973], [6.886, 5.41, 13.66], [8.822, 7.695, 19.338], [0.956, 9.47, 20.416], [6.224, 9.303, 20.384], [4.544, 3.997, 22.971], [1.738, 0.284, 17.556], [8.735, 0.605, 18.912], [7.349, 7.591, 20.711], [0.704, 9.24, 22.48], [8.675, 2.244, 22.674], [1.956, 2.244, 24.066], [3.101, 7.495, 24.495], [0.842, 5.395, 20.347], [5.661, 3.973, 15.681], [3.281, 7.227, 14.317], [5.475, 5.988, 18.842], [4.873, 3.608, 13.148], [8.222, 3.25, 14.788], [4.999, 1.194, 13.317], [8.866, 6.83, 14.67], [6.597, 3.838, 14.202], [9.283, 0.078, 16.771], [6.385, 7.408, 15.977], [1.028, 5.992, 15.416], [1.984, 6.075, 13.946], [0.447, 4.337, 10.892], [9.908, 3.956, 20.843], [0.893, 2.177, 14.683], [1.97, 3.789, 20.377], [4.975, 4.055, 20.925], [6.912, 2.25, 12.644], [0.146, 5.035, 18.441], [5.031, 9.069, 18.767], [4.63, 2.092, 16.556], [4.516, 8.468, 15.932], [1.079, 8.126, 16.977], [0.536, 9.735, 16.842], [1.958, 5.51, 17.299], [8.006, 6.619, 16.11]]}, "run_times": ["melt and quench of 2 cells with the learned potential PET-MAD, 64 runs (170 atoms): 2,215 to 4,688 s each on 4 vCPUs (AMD EPYC, Intel Xeon).", "r²SCAN relaxation in VASP, 128 runs (170 atoms): 1,305 to 7,396 s each on 16 vCPUs (AMD EPYC, Intel Xeon).", "HSE06 single point in VASP, 4 runs (170 atoms): 1,923 to 3,424 s each on 16 vCPUs (AMD EPYC, Intel Xeon)."]}